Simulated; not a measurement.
{"formula": "TeO2", "space_group": "P4_12_12", "property": "relaxed structure and ground state", "method": {"name": "rev-vdW-DF2", "program": "VASP 6.6.1", "in_general": "The crystal is relaxed with density functional theory in VASP, a plane-wave PAW code, using rev-vdW-DF2, a nonlocal van der Waals functional, with spin. DFT starts from a learned potential's guess (PET-MAD or PET-OMat) where that lies near the starting structure, and from the starting structure too where the guess goes far. A few collinear magnetic orders are tried wherever a moment survives, and the relaxation keeps the starting symmetry unless such an order lowers it. All this is at 0 K, for perfectly ordered crystals, without zero-point energy, spin–orbit coupling or a Hubbard U. VASP gives the energies, forces and stresses, and our own optimiser moves the atoms and the cell, with the stress corrected for the finite cutoff."}, "values": {"volume_Å3_per_atom": 14.76, "density_g_per_cm3": 5.98, "formation_energy_eV_per_atom": -1.109, "band_gap_eV": 2.87, "least_direct_gap_eV": 2.97, "magnetic_order": "none"}, "structure": {"cell": {"a": 4.849, "c": 7.534}, "sites": [["Te", "4a", 0.0192, 0.0192, 0], ["O", "8b", 0.1395, 0.2508, 0.1923]], "relaxed_in": "rev-vdW-DF2", "starting_structure": "a measured one from the Crystallography Open Database", "before_relaxation": {"space_group": "P4_12_12", "cell": {"a": 4.808, "c": 7.612}, "sites": [["Te", "4a", 0.0268, 0.0268, 0], ["O", "8b", 0.1386, 0.2576, 0.1862]]}}, "measured": ["Measured at an unlisted temperature: a = 4.808 Å and c = 7.612 Å (Journal of Physics C 21, 4611, 1988; COD 1530871). The relaxed volume is 0.7% larger. In the measured cell, the relaxed fractional coordinates put every atom within 0.06 Å of its measured place."], "notes_on_the_results": {"notes": ["Relaxed TeO₂: space group P4_12_12, 12 atoms in the primitive cell, 14.76 Å³ per atom, 5.98 g/cm³", "Neighbours: Te has 4 O (2 at 1.92 and 2 at 2.15 Å). O has 2 Te at 1.92 and 2.15 Å (138° apart).", "Formation energy: −1.109 eV per atom, from trigonal Te (space group P3_121) and O₂ molecules.", "Magnetism: no moments survive from a start with parallel spins.", "Band gap (rev-vdW-DF2): 2.87 eV, indirect, from a point near k = (0.36, 0.02, 0.17) to a point near k = (0.26, 0.26, 0). The least direct gap is 2.97 eV, at a point near k = (0.29, 0.22, 0). Here k is in the reciprocal axes of the conventional cell."]}, "run_times": {"this_calculation": ["VASP, rev-vdW-DF2 single point, 2 runs (12 atoms): 26 s (108 k-points) and 48 s (36 k-points, spin-polarised, light settings) on 16 vCPUs.", "The learned potential PET-OMat, finite-difference Hessian to precondition DFT's relaxation (12 atoms): 8 s on 4 vCPUs (AMD EPYC).", "VASP, rev-vdW-DF2 relaxation (12 atoms, 36 k-points, 4 steps): 53 s on 16 vCPUs (AMD EPYC).", "VASP, rev-vdW-DF2 single point with band energies (12 atoms, 75 k-points, bands at 100 k-points): 1.8 min on 16 vCPUs (AMD EPYC).", "Together these used 63 vCPU-minutes."]}}